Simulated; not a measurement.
{"formula": "ZrTi2NiPd3As4", "space_group": "Pm", "property": "plasma frequency and Fermi velocity", "method": {"name": "r²SCAN", "program": "The DFT code and BoltzTraP2 26.3.1", "known_error": "In our tests on 28 metals, its plasma frequencies missed the measured ones by 13% in the median and were mostly too high, most of all in the magnets Fe and FeSn, at 1.7 and 2.6 times the measured."}, "notes": ["BoltzTraP2 interpolated the bands from 774 irreducible k-points. The sums over the Fermi surface are at 300 K, without spin–orbit coupling. The plasma frequency is Drude's, unscreened. All electrons are taken to have one mean free path λ, which isn't calculated. Correlations that make electrons heavier are left out."], "caution": "Some of these results are doubtful; see the notes after them.", "values": {"plasma_frequency_eV": 0.94, "rms_fermi_velocity_1e5_m_per_s": 2.04, "resistivity_times_mean_free_path_1e-16_ohm_m2": 119, "lowest_plasma_frequency_eV": 0.7, "highest_plasma_frequency_eV": 1.06, "resistivity_times_mean_free_path_along_best_axis_1e-16_ohm_m2": 90.5, "resistivity_times_mean_free_path_along_worst_axis_1e-16_ohm_m2": 212}, "structure": {"cell": {"a": 6.453, "b": 3.792, "c": 7.517, "beta": 90.55}, "sites": [["Zr", "1a", 0, 0, 0], ["Ti", "1a", 0.5009, 0, 0.1287], ["Ti", "1b", 0.9201, 0.5, 0.62], ["Ni", "1b", 0.8263, 0.5, 0.255], ["Pd", "1a", 0.0866, 0, 0.3712], ["Pd", "1a", 0.6108, 0, 0.7352], ["Pd", "1b", 0.3159, 0.5, 0.8696], ["As", "1a", 0.2017, 0, 0.6795], ["As", "1a", 0.6939, 0, 0.4177], ["As", "1b", 0.2338, 0.5, 0.1976], ["As", "1b", 0.7083, 0.5, 0.9488]], "relaxed_in": "r²SCAN", "starting_structure": "a calculated one from the Open Quantum Materials Database"}, "ground_state": {"method": "r²SCAN", "program": "dft", "energy_above_hull_meV_per_atom": 30, "magnetic_order": "none"}, "notes_on_the_results": {"notes": ["The plasma frequency is 1.06 eV at 21° from the normal to the bc plane, 1.03 along b and 0.70 at 20° from [10−1], with a root mean square of 0.94. On their own k-mesh, these sums have 0.14 states per eV and atom at the Fermi level.", "The resistivity times λ is 90.5 × 10⁻¹⁶ Ω m² along b, 107 at 17° from the normal to the bc plane and 212 at 17° from c, with a harmonic mean of 119.", "In this method it has few carriers, whose number rests on a slight overlap of the bands, so these figures are only rough."]}, "run_times": {"this_property": ["r²SCAN single point with band energies, 5 runs (11 atoms, 240 k-points): from 42 s (bands at 310 k-points) to 54 s (bands at 774 k-points) on 16 vCPUs (Intel Xeon), summing to 4.1 min.", "BoltzTraP2, band interpolation and Boltzmann transport, 3 runs (11 atoms, 4 bands): from 4 s (110 irreducible k-points) to 6 s (774 irreducible k-points) on 4 vCPUs (AMD EPYC), summing to 14 s.", "Together these used 66 vCPU-minutes."]}}